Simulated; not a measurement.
{"formula": "Sc2Rh2O7", "space_group": "Fd-3m", "property": "magnetic ground state among collinear orders", "method": {"name": "r²SCAN", "program": "dft", "known_error": "On oxides and halides that come out as metals without a U in our tests, it told rightly whether a magnet has a net moment or is an antiferromagnet in 25 of 44, and gave moments to 32 of 38 that have no magnetic order. Its competing phases and elements may have used any of our builds. Put on one zero, their energies agreed within 0.13 meV per atom in nine of ten, but about one magnetic run in fifty ended in another state."}, "notes": ["The moments are spins alone, and a site's is that within a sphere whose radius is about 0.4 of its atom's shortest bond. That holds only a third to three quarters of a 4d or 5d ion's spin.", "A label such as O2 counts that element's sites, in the structure's order.", "Without a U, r²SCAN can turn an insulating oxide or halide with moments into a metal.", "r²SCAN can give a metal moments that are too large, or that the real one lacks, and can choose the wrong order."], "caution": "Some of these results are doubtful; see the notes after them.", "structure": {"origin_choice": 2, "cell": {"a": 9.801}, "sites": [["Sc", "16c", 0, 0, 0], ["Rh", "16d", 0.5, 0.5, 0.5], ["O", "8a", 0.125, 0.125, 0.125], ["O", "48f", 0.4065, 0.125, 0.125]], "relaxed_in": "r²SCAN", "starting_structure": "a calculated one from the Alexandria database"}, "values": {"magnetic_order": "ferromagnetic", "kind_of_order_is_decided_in_this_method": true, "net_moment_μB_per_formula_unit": 2.0, "magnetisation_T": 0.2, "site_moments_μB": {"Rh": 0.55, "O2": 0.09}, "spin_polarisation_at_fermi_level_percent": -100, "whole_band_gap_of_the_insulating_spin_eV": 2.25, "list_of_orders": [{"order": "parallel spins", "energy_meV_per_magnetic_atom": 0}, {"order": "spins opposed in none of the Rh–Rh pairs at 3.47 Å and half at 6.00 Å (0.6 μB on only 3/4 of the Rh)", "energy_meV_per_magnetic_atom": 20}, {"order": "spins opposed in 1/3 of the Rh–Rh pairs at 3.47 Å and 2/3 at 6.00 Å", "energy_meV_per_magnetic_atom": 28}, {"order": "spins opposed in 2/3 of the Rh–Rh pairs at 3.47 Å and 1/3 at 6.00 Å (0.4 μB on Rh)", "energy_meV_per_magnetic_atom": 55}]}, "ground_state": {"method": "r²SCAN", "program": "dft", "energy_above_hull_meV_per_atom": 71}, "notes_on_the_results": {"notes": ["By their coarse meshes of k-points, the list's energies can be several meV off.", "The polarisation is averaged over about 0.1 eV, and is negative since it favours the minority spin.", "This is the lowest state found from six collinear starts. The list's distances and energies, per Rh, are from rougher runs with fewer k-points, on the structure relaxed from parallel spins. With the two compared states relaxed and with the full k-points, the best other state lies 17.3 meV per Rh higher. The list leaves out further states, from +61 up.", "The Rh ions lie on a symmetry axis and, by a rough count from the net moment, may have their d level partly filled, and no run started from a Jahn–Teller distortion that alternates from ion to ion. So r²SCAN could have missed a gap that needs such a distortion, or an order of the orbitals or charges.", "It is a half-metal, with its gap in the majority spin.", "The ground state leaves out spin–orbit coupling, which is strong on Rh, and can change or remove the moments, and with them the order and any gap."]}}